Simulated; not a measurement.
{"formula": "BaP10", "space_group": "Cmc2_1", "property": "relaxed structure and formation energy", "method": {"name": "r²SCAN", "program": "dft", "known_error": "On compounds other than oxides and halides in our tests, it missed measured formation enthalpies by 0.06 eV per atom and volumes by 1.6% on average. Its competing phases and elements may have used one too. Put on one zero, their energies agreed within 0.13 meV per atom in nine of ten, but about one magnetic run in fifty ended in another state."}, "notes": ["A learned potential took the relaxation's first steps, and DFT finished it. No distortion of lower symmetry was looked for, except any that an order of spins or orbitals brings, so the crystal may be unstable against one.", "The hull is built from a list of measured and predicted phases of these elements, in the same method. Most of those were relaxed by a learned potential and then loosely by DFT, which in a few left the potential's cell as it was.", "A label such as P1 counts that element's sites, in the structure's order.", "The formation energy is relative to bcc Ba and black P (measured enthalpies usually start from red P or else from white P, which lies higher).", "Our list of phases has no other structure of this formula, so none was compared.", "The gap in r²SCAN is typically 20 to 30% too narrow, by our tests."], "values": {"formation_energy_eV_per_atom": -0.342, "energy_above_hull_meV_per_atom": 0, "cohesive_energy_eV_per_atom": 3.61, "band_gap_eV": 1.47, "gap_is_direct": false, "least_direct_gap_eV": 1.56, "density_g_per_cm3": 2.94, "volume_Å3_per_atom": 22.98, "magnetic_order": "none", "dimensions_of_bonding": 3, "is_polar": true, "nearest_neighbours_Å": {"P–P": 2.15, "Ba–P": 3.34}, "neighbours": {"Ba": "12 P at 3.34 to 3.93 Å [7 more P at 4.50 to 4.57 Å]", "P1, P2, P7 and P8": "3 P at 2.19 to 2.25 Å and 1 Ba at 3.34 to 3.54 Å", "P3 and P4": "2 P at 2.15 to 2.20 Å (97 to 101° apart) and 2 Ba at 3.60 to 3.74 Å", "P5": "3 P (1 at 2.16 and 2 at 2.22 Å) and 1 Ba at 3.93 Å", "P6": "3 P (1 at 2.15 and 2 at 2.20 Å) and 1 Ba at 3.43 Å"}, "lowest_mixture_of_other_formulas": [{"formula": "BaP8", "space_group": "P-1", "share_of_atoms": 0.818, "formation_energy_eV_per_atom": -0.407, "structure_is_from": "the Materials Project"}, {"formula": "P", "share_of_atoms": 0.182}], "energy_above_that_mixture_meV_per_atom": -9}, "structure": {"cell": {"a": 6.485, "b": 12.864, "c": 12.119}, "sites": [["Ba", "4a", 0, 0.1868, 0], ["P", "4a", 0, 0.0682, 0.4482], ["P", "4a", 0, 0.0907, 0.726], ["P", "4a", 0, 0.1879, 0.5779], ["P", "4a", 0, 0.3901, 0.4005], ["P", "4a", 0, 0.4087, 0.2234], ["P", "4a", 0, 0.4471, 0.9404], ["P", "8b", 0.2453, 0.3746, 0.8409], ["P", "8b", 0.2496, 0.0228, 0.1906]], "relaxed_in": "r²SCAN", "before_relaxation": {"source": "a calculated one from the Materials Project", "space_group": "Cmc2_1", "cell": {"a": 6.48, "b": 12.908, "c": 12.125}, "sites": [["Ba", "4a", 0, 0.1874, 0], ["P", "4a", 0, 0.0674, 0.4474], ["P", "4a", 0, 0.0911, 0.7247], ["P", "4a", 0, 0.1866, 0.5765], ["P", "4a", 0, 0.3903, 0.4002], ["P", "4a", 0, 0.4085, 0.2237], ["P", "4a", 0, 0.4479, 0.9396], ["P", "8b", 0.2454, 0.3763, 0.8404], ["P", "8b", 0.2498, 0.0217, 0.1906]]}}, "notes_on_the_results": {"notes": ["Through its 12 P, Ba shares edges with 2 Ba.", "The relaxed crystal is itself among the listed phases, one from the Materials Project, and the Materials Project or the COD lists a sample in its space group.", "No moments survive from a start with parallel spins.", "The band gap is indirect, from Γ to a point near k = (0.33, 0.67, 0). The least direct gap lies at the zone-boundary point k = (0.5, 0.5, 0). Here k is in the reciprocal axes of the conventional cell."]}, "run_times": {"relaxation_and_ground_state": ["r²SCAN single point, 2 runs (22 atoms): 20 s (24 k-points, spin-polarised) and 43 s (108 k-points) on 4 vCPUs.", "r²SCAN relaxation (22 atoms, 24 k-points, 7 steps): 25 s on 4 vCPUs (AMD EPYC).", "r²SCAN single point with band energies, 2 runs (22 atoms, 24 k-points): 40 s (bands at 51 k-points) and 41 s (bands at 50 k-points) on 4 vCPUs (AMD EPYC 9R45).", "r²SCAN single point with band energies (22 atoms, 24 k-points, bands at 15 k-points): 28 s on 16 vCPUs (Intel Xeon).", "Together these used 19 vCPU-minutes."]}}